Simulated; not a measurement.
{"formula": "Sc2TiSnC", "space_group": "P4/mmm", "property": "plasma frequency and Fermi velocity", "method": {"name": "r²SCAN", "program": "The DFT code and BoltzTraP2 26.3.1", "known_error": "In our tests on 28 metals, its plasma frequencies missed the measured ones by 13% in the median and were mostly too high, most of all in the magnets Fe and FeSn, at 1.7 and 2.6 times the measured."}, "notes": ["BoltzTraP2 interpolated the bands from 128 irreducible k-points. The sums over the Fermi surface are at 300 K, without spin–orbit coupling. The plasma frequency is Drude's, unscreened. All electrons are taken to have one mean free path λ, which isn't calculated. Correlations that make electrons heavier are left out.", "These are the figures of the magnetic order that is given, and can change much with that order.", "The remaining notes are on the crystal's structure and ground state.", "r²SCAN can give a metal moments that are too large, or that the real one lacks, and can choose the wrong order."], "structure": {"cell": {"a": 4.525, "c": 4.257}, "sites": [["Sc", "2e", 0, 0.5, 0.5], ["Ti", "1a", 0, 0, 0], ["Sn", "1c", 0.5, 0.5, 0], ["C", "1b", 0, 0, 0.5]], "relaxed_in": "r²SCAN", "starting_structure": "a calculated one from the Alexandria database"}, "values": {"plasma_frequency_eV": 2.74, "rms_fermi_velocity_1e5_m_per_s": 3.16, "resistivity_times_mean_free_path_1e-16_ohm_m2": 21.4, "lowest_plasma_frequency_eV": 2.45, "highest_plasma_frequency_eV": 3.24, "resistivity_times_mean_free_path_along_best_axis_1e-16_ohm_m2": 15.4, "resistivity_times_mean_free_path_along_worst_axis_1e-16_ohm_m2": 26.4}, "ground_state": {"method": "r²SCAN", "program": "dft", "energy_above_hull_meV_per_atom": 58, "magnetic_order": "antiferromagnetic"}, "notes_on_the_results": {"notes": ["The plasma frequency is 2.45 eV in the ab plane and 3.24 along c, with a root mean square of 2.74. On their own k-mesh, these sums have 0.50 states per eV and atom at the Fermi level.", "The resistivity times λ is 26.4 × 10⁻¹⁶ Ω m² in the ab plane and 15.4 along c, with a harmonic mean of 21.4."]}, "run_times": {"this_property": ["r²SCAN single point with band energies, 3 runs (10 atoms, 504 k-points, spin-polarised): from 14 s (bands at 54 k-points) to 26 s (bands at 320 k-points) on 16 vCPUs (AMD EPYC), summing to 61 s.", "BoltzTraP2, band interpolation and Boltzmann transport, 2 runs (10 atoms): 4 s (10 bands, 54 irreducible k-points) and 4 s (12 bands, 128 irreducible k-points) on 4 vCPUs (Intel Xeon).", "Together these used 17 vCPU-minutes."]}}